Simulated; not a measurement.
{"material": "amorphous Hf₈₅Zr₉Sc₆ oxynitride with 50% N", "nominal_atomic_percent": {"Hf": 33.0, "N": 30.59, "O": 30.59, "Sc": 2.33, "Zr": 3.49}, "how_its_cells_were_made": "The learned potential PET-MAD-S 1.6 cooled 6 melts of about 99 atoms (starting temperature 4300 to 4500 K) at 95 to 890 K/ps, with its pressure corrected to DFT's, to 45% of their starting temperature, and then to 300 K in a few ps. VASP, in r²SCAN+rVV10 without spin, then relaxed each glass's atoms and volume at 0 K. Springs kept the hot anions from pairing. So fast a quench leaves more disorder than a real glass has, and the composition may really crystallise or unmix.", "cell": "Number 2 of 6. One cell's values scatter about the glass's.", "atoms_in_the_cell": {"Hf": 33, "N": 30, "O": 30, "Sc": 2, "Zr": 3}, "structure": {"method": "A learned potential's quench, last relaxed in r²SCAN+rVV10 by our DFT code.", "cubic_cell_side_angstrom": 10.744, "positions_angstrom": {"Hf": [[7.25, 2.82, 7.63], [3.42, 6.09, 6.69], [5.91, 8.14, 6.72], [4.57, 10.14, 1.29], [10.39, 7.61, 9.06], [4.31, 7.27, 10.33], [5.31, 4.12, 9.7], [7.37, 6.37, 9.85], [8.92, 7.18, 4.29], [7.11, 1.57, 0.21], [2.32, 4.77, 9.45], [7.31, 4.84, 1.95], [3.95, 5.39, 1.92], [5.85, 1.37, 3.86], [7.16, 9.59, 9.3], [9.42, 7.97, 1.36], [0.49, 8.28, 6.13], [0.96, 6.02, 4.26], [3.3, 2.31, 1.57], [2.16, 3.29, 4.2], [4.31, 0.97, 9.27], [0.3, 3.96, 6.75], [1.55, 10.12, 0.38], [7.98, 5.7, 6.68], [0.89, 5.85, 1.19], [1.16, 0.76, 6.91], [10.15, 1.28, 9.34], [8.37, 10.4, 3.16], [10.25, 2.31, 1.75], [5.9, 8.17, 3.18], [3.94, 2.47, 6.54], [5.6, 4.58, 4.81], [2.65, 9.28, 8.32]], "N": [[10.52, 6.88, 2.77], [0.23, 4.03, 4.65], [0.52, 5.81, 9.76], [5.97, 2.92, 6.15], [7.0, 4.68, 8.54], [10.19, 6.51, 5.76], [2.09, 5.12, 2.8], [8.89, 3.78, 6.6], [3.64, 4.34, 5.55], [6.78, 10.0, 7.38], [4.06, 1.2, 4.82], [3.98, 5.72, 8.81], [7.94, 8.22, 2.7], [5.78, 5.81, 0.3], [5.75, 6.08, 6.28], [6.05, 2.18, 9.17], [3.32, 9.19, 10.14], [7.94, 5.34, 4.47], [2.75, 6.25, 0.42], [3.13, 0.89, 0.15], [1.57, 1.92, 2.73], [6.16, 10.2, 2.89], [2.17, 7.2, 5.37], [4.72, 8.07, 1.59], [1.48, 10.17, 5.43], [8.7, 5.85, 0.65], [3.35, 0.36, 7.45], [9.82, 8.97, 7.56], [5.83, 10.59, 10.45], [1.72, 2.49, 6.16]], "O": [[0.22, 0.91, 0.39], [9.02, 3.74, 2.42], [8.33, 1.04, 1.72], [3.63, 2.95, 8.64], [6.11, 7.8, 8.96], [9.66, 9.33, 4.73], [0.23, 3.05, 8.68], [5.08, 8.73, 4.96], [7.75, 7.86, 5.87], [10.25, 9.77, 2.18], [8.51, 8.26, 10.19], [9.83, 1.01, 7.2], [6.55, 3.44, 0.74], [4.13, 3.59, 3.04], [2.37, 9.98, 2.22], [0.39, 8.38, 0.1], [1.04, 10.65, 8.91], [5.09, 1.43, 1.89], [9.96, 1.29, 3.63], [9.02, 2.62, 10.5], [1.76, 5.09, 7.45], [8.97, 6.27, 8.43], [3.63, 3.86, 0.36], [0.46, 3.89, 0.77], [1.36, 7.81, 7.96], [8.38, 0.41, 9.6], [3.94, 8.26, 7.22], [7.65, 0.69, 4.79], [6.78, 3.21, 3.55], [5.67, 5.85, 3.06]], "Sc": [[9.77, 4.48, 9.96], [3.63, 10.07, 5.5]], "Zr": [[0.84, 10.73, 3.48], [8.62, 10.11, 6.45], [8.82, 3.43, 4.48]]}}, "density": {"method": "The volume that VASP's r²SCAN+rVV10 gave after the learned potential's quench.", "known_error": "It was 4% from the measured density (root mean square) in 45 oxide glasses and dense films.", "g_per_cm3": 9.58}, "thermal_conductivity": {"method": "Calculated by the harmonic theory of Allen and Feldman, in r²SCAN+rVV10 without spin, by our plane-wave PAW DFT code. That relaxed the cell's atoms again at its volume, to 0.003 eV/Å, and found its force constants by perturbation theory, at 500 eV and Γ. They were interpolated to 4×4×4 wavevectors, with the long-ranged forces of the Born charges. A mode's diffusivity sums its couplings to the others by the heat flux, and we gave that sum's delta function a Gaussian's standard deviation of 1.1 meV, which is four spacings of the lower half of the modes. The modes have Bose–Einstein statistics, and the structure is frozen at every temperature. Anharmonicity, the long free paths of sound waves, any electrons' heat and a film's interfaces are left out.", "known_error": "It usually reads low, and it failed its check on films. For about 55 bulk oxide glasses at room temperature, it gave a median 0.8 of the measured value, and 0.65 to 1.1 for eight in ten. About a quarter of those were measured as diffusivities, which we multiplied by our own heat capacities. For 19 oxide and nitride films the median was 0.8 too, but that range was 0.5 to 1.6, and it predicted the changes between one laboratory's films no better than assuming none. In–Zn and In–Ga–Zn oxides read 0.45 to 0.75, and no oxide of Hf or Zr could be checked. Other temperatures are nearly unchecked, and the cold values can be much lower still, as Si₃N₄'s was at 100 K.", "at_300_k_w_per_m_k": 0.828, "along_x_y_and_z_at_300_k_w_per_m_k": [0.826, 0.768, 0.891], "by_temperature_w_per_m_k": {"100 K": 0.417, "150 K": 0.565, "200 K": 0.681, "250 K": 0.766, "300 K": 0.828, "400 K": 0.906, "500 K": 0.95, "600 K": 0.977}}, "dielectric_response": {"method": "Perturbation theory in r²SCAN+rVV10 by our DFT code, on a shifted 2×2×2 mesh, with the ions' part from the harmonic modes at Γ. One soft mode can dominate that part in a cell.", "known_error": "These weren't themselves checked against measurements. In 356 oxide cells both constants were a median 2% above those of a method in VASP, whose static constant erred by about 25% against measured oxides. That one was 1.6 to 1.8 times too high for five of nine films with much La or Zr, and only 0.4 to 0.6 of the four highest measured constants, those of Nb₂O₅, SrTa₂O₆, LaLuO₃ and a bismuth borate.", "electronic_dielectric_constant": 6.31, "static_dielectric_constant": 26.2, "mean_born_charges_e": {"Hf": 4.88, "N": -3.37, "O": -2.77, "Sc": 3.76, "Zr": 5.13}}, "notes_on_the_results": {"remarks": ["3 of the 6 melts showed Bragg peaks at first, and ended amorphous only when cooled again, faster."]}, "run_times": ["r²SCAN+rVV10 relaxation, perturbation theory with a field and Allen–Feldman sums in our DFT code (98 atoms): 828 s on 16 vCPUs (AMD EPYC)."]}